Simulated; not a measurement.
{"formula": "HfZr5Si4", "space_group": "P4/m", "property": "plasma frequency and Fermi velocity", "method": {"name": "r²SCAN", "program": "The DFT code and BoltzTraP2 26.3.1", "known_error": "In our tests on 28 metals, its plasma frequencies missed the measured ones by 13% in the median and were mostly too high, most of all in the magnets Fe and FeSn, at 1.7 and 2.6 times the measured."}, "notes": ["BoltzTraP2 interpolated the bands from 156 irreducible k-points. The sums over the Fermi surface are at 300 K, without spin–orbit coupling. The plasma frequency is Drude's, unscreened. All electrons are taken to have one mean free path λ, which isn't calculated. Correlations that make electrons heavier are left out."], "structure": {"cell": {"a": 7.08, "c": 3.709}, "sites": [["Hf", "1a", 0, 0, 0], ["Zr", "1c", 0.5, 0.5, 0], ["Zr", "4k", 0.1732, 0.3261, 0.5], ["Si", "4j", 0.1218, 0.6235, 0]], "relaxed_in": "r²SCAN", "starting_structure": "a calculated one, made by putting other elements into a structure from the Materials Project or the Crystallography Open Database and relaxing it with the learned potential PET-OMat"}, "values": {"plasma_frequency_eV": 3.39, "rms_fermi_velocity_1e5_m_per_s": 3.36, "resistivity_times_mean_free_path_1e-16_ohm_m2": 15.0, "lowest_plasma_frequency_eV": 3.16, "highest_plasma_frequency_eV": 3.82, "resistivity_times_mean_free_path_along_best_axis_1e-16_ohm_m2": 11.8, "resistivity_times_mean_free_path_along_worst_axis_1e-16_ohm_m2": 17.3}, "ground_state": {"method": "r²SCAN", "program": "dft", "energy_above_hull_meV_per_atom": 0, "magnetic_order": "none"}, "notes_on_the_results": {"notes": ["The plasma frequency is 3.16 eV in the ab plane and 3.82 along c, with a root mean square of 3.39. On their own k-mesh, these sums have 0.72 states per eV and atom at the Fermi level.", "The resistivity times λ is 17.3 × 10⁻¹⁶ Ω m² in the ab plane and 11.8 along c, with a harmonic mean of 15.0."]}, "run_times": {"this_property": ["r²SCAN single point with band energies (10 atoms, 224 k-points, bands at 63 k-points): 13 s on 4 vCPUs (AMD EPYC).", "r²SCAN single point with band energies, 2 runs (10 atoms, 224 k-points): 10 s (bands at 156 k-points) and 13 s (bands at 320 k-points) on 16 vCPUs (AMD EPYC).", "BoltzTraP2, band interpolation and Boltzmann transport, 2 runs (10 atoms): 3 s (5 bands, 63 irreducible k-points) and 4 s (6 bands, 156 irreducible k-points) on 4 vCPUs (AMD EPYC).", "Together these used 7.5 vCPU-minutes."]}}